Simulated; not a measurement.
{"formula": "Ba6H8S", "space_group": "R-3", "property": "plasma frequency and Fermi velocity", "method": {"name": "r²SCAN", "program": "The DFT code and BoltzTraP2 26.3.1", "known_error": "In our tests on 28 metals, its plasma frequencies missed the measured ones by 13% in the median and were mostly too high, most of all in the magnets Fe and FeSn, at 1.7 and 2.6 times the measured."}, "notes": ["BoltzTraP2 interpolated the bands from 825 irreducible k-points. The sums over the Fermi surface are at 300 K, without spin–orbit coupling. The plasma frequency is Drude's, unscreened. All electrons are taken to have one mean free path λ, which isn't calculated. Correlations that make electrons heavier are left out.", "These are the figures of the magnetic order that is given, and can change much with that order.", "The remaining notes are on the crystal's structure and ground state.", "r²SCAN can give a metal moments that are too large, or that the real one lacks, and can choose the wrong order."], "caution": "Some of these results are doubtful; see the notes after them.", "values": {"plasma_frequency_eV": 0.87, "rms_fermi_velocity_1e5_m_per_s": 2.66, "resistivity_times_mean_free_path_1e-16_ohm_m2": 184, "lowest_plasma_frequency_eV": 0.23, "highest_plasma_frequency_eV": 1.06, "resistivity_times_mean_free_path_along_best_axis_1e-16_ohm_m2": 128, "resistivity_times_mean_free_path_along_worst_axis_1e-16_ohm_m2": null, "spin_polarisation_of_current_percent": 100}, "structure": {"cell": {"a": 7.659, "c": 21.264}, "sites": [["Ba", "18f", 0.0018, 0.3385, 0.2458], ["H", "6c", 0, 0, 0.3341], ["H", "18f", 0.0029, 0.3404, 0.4538], ["S", "3a", 0, 0, 0]], "relaxed_in": "r²SCAN", "starting_structure": "a calculated one from the Alexandria database"}, "ground_state": {"method": "r²SCAN", "program": "dft", "energy_above_hull_meV_per_atom": 38, "magnetic_order": "ferromagnetic", "kind_of_order_is_decided_in_this_method": false}, "notes_on_the_results": {"notes": ["The plasma frequency is 1.06 eV in the ab plane and 0.23 along c, with a root mean square of 0.87.", "The resistivity times λ is 128 × 10⁻¹⁶ Ω m² in the ab plane and 1500 along c, with a harmonic mean of 184. A product of over 999 isn't given as a value, since it is only rough, and the k-mesh's noise can make it far too low.", "The mean plasma frequency is 0.87 eV for the majority spin and 0.01 eV for the minority spin, which add in squares. In these sums the two spins have 0.10 and 0.00 states per eV and atom. With one relaxation time, the current's spin polarisation is 100%, in favour of the majority spin.", "In this method it has few carriers, whose number rests on a slight overlap of the bands, so these figures are only rough.", "The remaining notes are on the crystal's structure and ground state.", "The magnetic order is undecided, since a rougher run with opposed spins, which are slight within the atomic spheres, ended near or below parallel spins and wasn't followed up."]}, "run_times": {"this_property": ["r²SCAN single point with band energies, 7 runs (15 atoms, 320 k-points, spin-polarised): from 26 s (bands at 40 k-points) to 81 s (bands at 825 k-points) on 16 vCPUs (Intel Xeon), summing to 5.5 min.", "BoltzTraP2, band interpolation and Boltzmann transport, 4 runs (15 atoms, 5 bands): from 2 s (40 irreducible k-points) to 4 s (825 irreducible k-points) on 4 vCPUs (AMD EPYC), summing to 12 s.", "Together these used 89 vCPU-minutes."]}}